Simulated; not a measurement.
{"formula": "Ti4TaBi2", "space_group": "I4/mcm", "property": "Bader charges", "method": {"name": "r²SCAN, with Bader's analysis of the density", "program": "our DFT code", "known_error": "In our tests on over 100 crystals, our DFT code's and VASP's mean charges of an element differed by 0.01 e in the median, and by about 0.3 e at most, in perchlorates, where our DFT code's match a calculation with all the electrons."}, "notes": ["A Bader charge is not an oxidation state: in a salt it's usually smaller, and in an alloy it also counts how the atoms share the space.", "Our own script averages the atoms' charges, and gives any maximum of the density on a bond between two like atoms of a non-metal or metalloid to those atoms.", "Electrons between the atoms, as in an electride, count as an atom's unless the density has a maximum there.", "The values leave out spin–orbit coupling.", "The remaining notes are on the crystal's structure and ground state.", "r²SCAN can give a metal moments that are too large, or that the real one lacks, and can choose the wrong order."], "caution": "The crystal's structure or ground state is in some doubt; see the notes after the results.", "values": {"mean_charges_e": {"Ti": 0.99, "Ta": -1.56, "Bi": -1.19}, "mean_basin_volumes_Å3": {"Ti": 13.5, "Ta": 24.8, "Bi": 35.4}}, "structure": {"cell": {"a": 10.658, "c": 5.271}, "sites": [["Ti", "16k", 0.088, 0.2073, 0], ["Ta", "4a", 0, 0, 0.25], ["Bi", "8h", 0.1403, 0.6403, 0]], "relaxed_in": "r²SCAN", "starting_structure": "a calculated one from the Open Quantum Materials Database"}, "ground_state": {"method": "r²SCAN", "program": "our DFT code", "energy_above_hull_meV_per_atom": 137, "magnetic_order": "ferrimagnetic", "kind_of_order_is_decided_in_this_method": false}, "notes_on_the_results": {"notes": ["The remaining notes are on the crystal's structure and ground state.", "The magnetic order is undecided, since the lowest states are too close to rank with confidence.", "In its magnetic order, a distortion strains the crystal by up to 0.4% and shifts atoms by up to 0.02 Å, which is averaged out in the structure that is given."]}, "run_times": {"this_property": ["Our DFT code, r²SCAN single point with Bader charges (14 atoms, 320 k-points, spin-polarised): 51 s on 16 vCPUs (AMD EPYC)."]}}